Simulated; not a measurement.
{"material": "amorphous SiO₂/largely crystalline HfO₂ with an oxide layer of 75% Ho and 25% Nb", "family": "dipole layers between amorphous silica and largely crystalline hafnia", "design": {"dopant": "Nb", "codopant": "Ho", "share": 75}, "added_cations_1e14_per_cm2": {"Ho": 5.44, "Nb": 1.81}, "method": "Learned potentials made this structure. NEP89 quenched the two films, and PET-MAD relaxed them, and then, with every mass set to 25 u, melted the middle of the stack at 5000 K, held it at 3200 K for 4.5 ps, cooled it to 1400 K in 9 ps and then to 100 K, and relaxed it. r²SCAN in our DFT code at 500 eV (PAW, Γ point, dipole correction) then relaxed it for up to 12 steps, towards 0.12 eV/Å. Atoms tagged 0 stayed where the potentials put them, and those tagged 2 moved as one body. The undoped stacks' and crystalline oxides' values were calculated beforehand in our DFT code, with the same PAW files. A threshold shift is the vacuum step of a blank, which is the same stack with a layer of HfO₂, less this stack's. The learned potential is poor for open 4f shells, so it melted Y in place of Ho, and only the DFT relaxation tells the two apart. There Ho is trivalent, with its 4f electrons held in the core, so their levels are left out of the gap.", "check_against_measurements": "This method missed its check: for six elements, differences between mean shifts were 0.32 V off, where 0.25 was allowed and predicting no change gives 0.44. That supports a large change's direction, and not its size. The other quantities are unchecked. No measured shift was compared for Ho. No measured shift was compared for Nb.", "limits": "There is no silicon channel, gate metal or fixed charge, and the layer was put at the interface by hand. The potentials have no explicit long-range electrostatics. PET-MAD's energies favour large dipoles more than r²SCAN's do, so it probably exaggerates differences between layers. The slab's free faces can set its gap. The melt's height is fixed by an assumed volume for each oxide, which the added thickness mostly repeats.", "note": "This is one small glass. Its step scatters from glass to glass by 0.6 to 1.2 V, depending on the layer, so only the mean of many is a prediction. A state's shares are as our DFT code divides it among the atoms, and another division would give other shares.", "caution": "Some of these results are doubtful; see the notes after them.", "zero_of_the_shifts": "The blank only adds HfO₂ to HfO₂, which should shift nothing, yet its vacuum step lies 0.26 ± 0.05 V from that of the stack with no layer, for an unknown cause. So the zero of these shifts is unsure by about that much, and those from the blank were mostly more negative than the measured ones.", "threshold_shift_of_all_cells_V": {"mean": -0.393, "standard_error": 0.077, "cells": 127, "mean_from_the_stack_with_no_layer": -0.137}, "r2SCAN": {"vacuum_step_hafnia_less_silica_eV": -1.604, "slab_gap_eV": 3.673, "highest_filled_state_shares": {"O": 0.94, "Si": 0.0, "Hf": 0.02, "Nb": 0.0, "Ho": 0.04}, "lowest_empty_state_shares": {"O": 0.33, "Si": 0.02, "Hf": 0.02, "Nb": 0.63, "Ho": 0.0}, "threshold_shift_V": 0.216, "largest_force_left_eV_per_angstrom": 0.252, "dopants": {"Ho": {"effective_coordination_number": 5.37, "oxygen_bond_angstrom": 2.27, "share_of_its_oxygens_on_Si": 0.46, "share_of_its_oxygens_on_Hf": 0.58}, "Nb": {"effective_coordination_number": 4.51, "oxygen_bond_angstrom": 1.903, "share_of_its_oxygens_on_Si": 0.33, "share_of_its_oxygens_on_Hf": 0.44}}, "Si_O_Si_bridges": 41, "oxygens_on_one_Si": 14, "O_O_bonds": 0}, "structure_from_the_learned_potentials": {"cell_angstrom": [10.5, 10.5, 29.0], "elements": "O O O Si O O Si Si O O O O O O Si O O Si Si O O O Si O O Si Si Si Si O O O Si Si O O O O O O O O O Si O Si O O O O O O Si Si Si O Si O Si O Si O O Si O Si Si O O O O O O O Hf O O O Hf O O O Hf O O O O Hf Hf Hf O Hf Hf Hf O Hf Hf O Hf O Hf Hf O O O Hf Hf O O O O O Hf O O O Hf O O O Hf Hf O Hf O Hf Hf O O O O O O O O O Hf O O O O O O O Nb O O Ho O O Ho O O O O O O O Ho O O Ho Ho Nb O Ho", "tags": "0010101110110011100001100000111101010111100011001100110001111111000011002121222112111212221121211121112122122111121222122221211111122211222212121111111111111111111111", "positions_angstrom": [[1.993, 1.491, 8.742], [4.124, 2.274, 7.345], [2.062, 8.438, 12.197], [9.264, 4.665, 5.821], [8.62, 3.689, 9.78], [5.684, 2.677, 5.314], [4.584, 10.081, 9.418], [4.283, 6.282, 12.767], [7.838, 0.909, 10.01], [8.797, 4.752, 7.376], [8.716, 0.025, 12.295], [1.436, 5.803, 9.598], [2.145, 7.383, 7.805], [10.11, 0.345, 8.498], [5.711, 5.274, 9.757], [4.274, 1.451, 20.253], [3.067, 3.596, 9.753], [0.971, 0.713, 7.735], [4.201, 2.12, 5.739], [4.209, 0.537, 5.377], [8.827, 8.846, 5.83], [1.31, 7.877, 14.624], [8.672, 10.338, 9.096], [0.707, 1.694, 6.452], [6.186, 9.282, 5.81], [2.077, 8.446, 6.573], [9.853, 7.606, 6.14], [4.667, 9.713, 6.198], [8.806, 9.65, 16.585], [4.58, 1.063, 9.985], [3.219, 5.527, 11.707], [6.568, 4.805, 8.484], [0.854, 7.152, 8.77], [8.976, 3.534, 11.365], [7.365, 2.613, 7.444], [4.739, 7.764, 12.145], [4.688, 10.034, 7.787], [0.794, 8.265, 9.912], [9.935, 8.293, 12.648], [8.885, 9.082, 10.129], [1.116, 0.054, 10.979], [10.065, 7.369, 7.767], [2.804, 2.816, 5.166], [7.881, 3.848, 8.362], [3.225, 9.284, 9.898], [7.562, 0.969, 11.61], [1.689, 9.894, 7.177], [1.978, 3.761, 7.443], [10.425, 2.769, 11.346], [6.41, 6.599, 10.386], [3.549, 8.567, 5.897], [7.71, 10.076, 7.834], [1.873, 9.145, 10.712], [2.908, 5.238, 10.085], [2.926, 2.761, 8.312], [8.186, 3.61, 5.148], [1.425, 3.113, 6.058], [5.768, 9.156, 10.09], [8.76, 8.975, 11.756], [9.873, 3.119, 18.266], [6.042, 7.963, 11.142], [6.15, 0.666, 12.322], [7.565, 8.592, 16.736], [0.855, 8.714, 13.323], [9.304, 6.249, 5.404], [7.235, 2.443, 5.822], [7.643, 9.903, 6.223], [7.726, 0.898, 5.532], [8.664, 4.723, 12.411], [4.21, 5.819, 9.308], [0.268, 4.088, 5.487], [0.856, 7.983, 5.589], [8.266, 4.882, 23.8], [9.466, 8.41, 20.17], [1.721, 3.129, 23.424], [5.635, 5.47, 12.993], [8.263, 1.383, 23.795], [0.25, 10.131, 22.038], [9.636, 8.38, 22.325], [6.963, 1.824, 19.468], [1.421, 7.733, 18.824], [0.248, 3.132, 22.036], [6.477, 6.501, 19.542], [4.217, 0.217, 17.938], [9.505, 4.903, 20.282], [2.973, 10.137, 21.84], [4.968, 3.105, 17.567], [1.722, 10.13, 23.426], [1.722, 6.629, 23.42], [6.973, 6.63, 23.428], [8.405, 0.306, 15.53], [0.265, 1.248, 18.457], [4.388, 8.382, 22.322], [3.535, 1.926, 16.78], [3.016, 8.382, 23.792], [8.158, 9.887, 19.804], [10.212, 6.549, 19.341], [6.885, 4.449, 19.579], [6.969, 3.13, 23.424], [9.024, 10.399, 18.057], [5.365, 3.029, 19.505], [7.044, 4.262, 13.686], [0.573, 1.381, 23.852], [3.966, 8.286, 20.019], [3.016, 4.88, 23.79], [9.636, 1.38, 22.324], [8.518, 3.17, 19.735], [5.825, 8.384, 23.852], [5.498, 3.129, 22.034], [1.952, 2.427, 18.082], [6.669, 8.648, 19.462], [5.539, 9.374, 15.148], [3.331, 10.224, 19.69], [2.975, 6.632, 21.836], [0.015, 6.09, 17.288], [5.5, 6.632, 22.038], [4.383, 1.38, 22.324], [0.575, 4.883, 23.85], [3.198, 8.563, 16.491], [8.224, 10.131, 21.841], [6.971, 10.13, 23.424], [9.634, 4.881, 22.325], [8.266, 8.38, 23.798], [1.3, 4.274, 17.36], [0.575, 8.378, 23.851], [2.998, 6.437, 19.399], [1.424, 7.694, 16.722], [5.658, 4.031, 10.755], [1.506, 10.458, 19.246], [9.48, 1.297, 20.19], [4.018, 0.976, 15.155], [8.223, 6.63, 21.842], [0.25, 6.63, 22.03], [5.824, 4.88, 23.849], [8.234, 6.501, 18.569], [2.872, 3.755, 16.068], [4.387, 4.88, 22.32], [5.822, 1.38, 23.851], [2.969, 3.126, 21.837], [3.015, 1.382, 23.8], [1.429, 5.207, 19.384], [8.22, 3.134, 21.84], [7.863, 2.76, 15.021], [5.502, 10.132, 22.032], [0.941, 1.408, 12.305], [5.348, 6.636, 17.924], [10.039, 8.584, 16.445], [5.351, 8.89, 17.248], [10.328, 2.025, 13.773], [7.864, 2.499, 12.038], [4.629, 2.435, 11.642], [6.896, 5.384, 15.432], [7.34, 8.29, 12.078], [4.449, 5.062, 20.084], [2.708, 5.997, 17.296], [10.492, 3.823, 15.856], [2.556, 2.106, 12.452], [0.254, 1.045, 16.48], [4.512, 5.29, 16.018], [5.571, 2.918, 13.722], [1.135, 10.285, 13.624], [6.276, 0.976, 14.566], [8.437, 6.588, 16.424], [9.649, 2.211, 15.415], [3.771, 6.609, 14.29], [3.609, 9.076, 14.397]]}, "structure_after_r2SCAN": {"cell_angstrom": [10.5, 10.5, 29.0], "elements": "O O O Si O O Si Si O O O O O O Si O O Si Si O O O Si O O Si Si Si Si O O O Si Si O O O O O O O O O Si O Si O O O O O O Si Si Si O Si O Si O Si O O Si O Si Si O O O O O O O Hf O O O Hf O O O Hf O O O O Hf Hf Hf O Hf Hf Hf O Hf Hf O Hf O Hf Hf O O O Hf Hf O O O O O Hf O O O Hf O O O Hf Hf O Hf O Hf Hf O O O O O O O O O Hf O O O O O O O Nb O O Ho O O Ho O O O O O O O Ho O O Ho Ho Nb O Ho", "tags": "0010101110110011100001100000111101010111100011001100110001111111000011002121222112111212221121211121112122122111121222122221211111122211222212121111111111111111111111", "positions_angstrom": [[1.993, 1.491, 8.742], [4.124, 2.274, 7.345], [2.012, 8.538, 12.13], [9.264, 4.665, 5.821], [8.64, 3.709, 9.753], [5.684, 2.677, 5.314], [4.555, 10.146, 9.394], [4.055, 6.417, 12.716], [7.844, 0.982, 9.953], [8.797, 4.752, 7.376], [8.618, 0.064, 12.233], [1.392, 5.787, 9.558], [2.145, 7.383, 7.805], [10.11, 0.345, 8.498], [5.709, 5.3, 9.804], [3.984, 1.485, 19.836], [3.077, 3.607, 9.754], [0.971, 0.713, 7.735], [4.201, 2.12, 5.739], [4.209, 0.537, 5.377], [8.827, 8.846, 5.83], [1.165, 7.88, 14.457], [8.663, 10.373, 9.076], [0.707, 1.694, 6.452], [6.186, 9.282, 5.81], [2.077, 8.446, 6.573], [9.853, 7.606, 6.14], [4.667, 9.713, 6.198], [8.593, 9.686, 16.241], [4.55, 1.146, 9.909], [3.062, 5.591, 11.666], [6.529, 4.741, 8.544], [0.854, 7.152, 8.77], [8.96, 3.598, 11.338], [7.365, 2.613, 7.444], [4.649, 7.782, 12.003], [4.688, 10.034, 7.787], [0.78, 8.295, 9.875], [9.849, 8.318, 12.524], [8.812, 9.099, 10.086], [1.011, 0.125, 10.934], [10.065, 7.369, 7.767], [2.804, 2.816, 5.166], [7.881, 3.848, 8.362], [3.178, 9.389, 9.874], [7.505, 1.039, 11.536], [1.689, 9.894, 7.177], [1.978, 3.761, 7.443], [10.417, 2.874, 11.329], [6.419, 6.658, 10.339], [3.549, 8.567, 5.897], [7.71, 10.076, 7.834], [1.809, 9.245, 10.654], [2.862, 5.251, 10.057], [2.926, 2.761, 8.312], [8.186, 3.61, 5.148], [1.425, 3.113, 6.058], [5.736, 9.227, 10.07], [8.656, 9.021, 11.7], [9.197, 2.815, 17.538], [5.988, 8.009, 11.089], [6.065, 0.755, 12.187], [7.374, 8.608, 16.394], [0.745, 8.761, 13.202], [9.304, 6.249, 5.404], [7.235, 2.443, 5.822], [7.643, 9.903, 6.223], [7.726, 0.898, 5.532], [8.565, 4.815, 12.316], [4.203, 5.814, 9.336], [0.268, 4.088, 5.487], [0.856, 7.983, 5.589], [8.021, 4.893, 23.36], [9.213, 8.43, 19.765], [1.477, 3.14, 22.984], [5.262, 5.49, 13.222], [8.018, 1.394, 23.355], [0.005, 10.142, 21.598], [9.392, 8.391, 21.885], [6.713, 1.762, 19.176], [1.216, 7.746, 18.603], [0.003, 3.143, 21.596], [6.31, 6.495, 19.132], [4.115, 0.283, 17.576], [9.332, 4.82, 19.807], [2.728, 10.148, 21.4], [4.795, 3.058, 17.209], [1.477, 10.142, 22.986], [1.478, 6.64, 22.979], [6.728, 6.641, 22.987], [8.154, 0.39, 15.271], [0.071, 1.273, 18.05], [4.143, 8.393, 21.882], [3.306, 1.978, 16.436], [2.772, 8.393, 23.352], [7.893, 9.92, 19.391], [10.022, 6.553, 19.002], [6.662, 4.44, 19.147], [6.724, 3.141, 22.984], [8.847, 10.395, 17.714], [5.136, 3.027, 19.137], [6.876, 4.261, 13.455], [0.328, 1.392, 23.412], [3.8, 8.309, 19.598], [2.772, 4.891, 23.35], [9.391, 1.392, 21.884], [8.252, 3.143, 19.253], [5.58, 8.395, 23.412], [5.253, 3.14, 21.594], [1.66, 2.574, 17.677], [6.45, 8.644, 19.054], [5.336, 9.456, 14.902], [3.141, 10.229, 19.246], [2.73, 6.643, 21.396], [-0.136, 6.183, 16.956], [5.256, 6.643, 21.598], [4.139, 1.391, 21.884], [0.33, 4.894, 23.41], [2.967, 8.772, 16.32], [7.979, 10.142, 21.401], [6.726, 10.142, 22.984], [9.389, 4.892, 21.885], [8.022, 8.392, 23.358], [1.257, 4.457, 16.913], [0.33, 8.389, 23.41], [2.826, 6.463, 19.025], [1.239, 7.838, 16.489], [5.686, 4.168, 10.951], [1.347, 10.447, 18.69], [9.322, 1.365, 19.78], [3.781, 1.006, 14.84], [7.978, 6.642, 21.402], [0.006, 6.641, 21.59], [5.579, 4.891, 23.409], [8.062, 6.514, 18.192], [2.816, 3.862, 15.714], [4.142, 4.891, 21.88], [5.577, 1.391, 23.41], [2.724, 3.137, 21.397], [2.77, 1.393, 23.36], [1.272, 5.202, 18.955], [7.975, 3.145, 21.4], [7.662, 2.833, 14.801], [5.258, 10.143, 21.591], [0.855, 1.474, 12.301], [5.193, 6.651, 17.52], [9.83, 8.643, 16.078], [5.182, 8.895, 16.95], [10.146, 2.035, 13.686], [7.832, 2.559, 11.984], [4.501, 2.49, 11.565], [6.843, 5.387, 15.195], [7.249, 8.333, 12.072], [4.23, 5.042, 19.68], [2.587, 6.147, 16.926], [10.386, 3.971, 15.534], [2.484, 2.146, 12.441], [0.102, 1.015, 16.116], [4.472, 5.394, 15.576], [5.398, 2.926, 13.571], [1.022, 10.32, 13.563], [6.102, 1.006, 14.4], [8.325, 6.662, 16.074], [9.423, 2.361, 15.333], [3.513, 6.878, 14.174], [3.355, 9.287, 14.251]]}, "notes_on_the_results": {"known_limit": "Where our DFT code holds a lanthanide's 4f shell in the core, it uses pslibrary's PAW files with an added f projector. That projector was set by agreement with VASP, so a repeat in VASP isn't wholly independent. "}, "run_times": ["melt and quench of 2 cells with the learned potential PET-MAD, 64 runs (166 atoms): 2,017 to 4,886 s each on 4 vCPUs (AMD EPYC, Intel Xeon).", "r²SCAN relaxation in our DFT code, 128 runs (166 atoms): 128 to 1,450 s each on 16 vCPUs (AMD EPYC, Intel Xeon).", "HSE06 single point in our DFT code, 4 runs (166 atoms): 413 to 630 s each on 16 vCPUs (AMD EPYC)."]}